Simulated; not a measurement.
{"formula": "RaIF", "space_group": "P4/nmm", "property": "band gap under pressure", "method": {"name": "r²SCAN+rVV10, from cells of slightly less and more volume with the shape and atoms relaxed, at 0 K", "program": "dft", "known_error": "In our tests of r²SCAN on nine mostly stiff crystals without moments, the gap's dE/d ln V was on average 1.0 eV from the measured one and its dE/dP 7 meV per GPa, though a soft crystal's error per GPa can be many times that."}, "notes": ["The slopes leave out spin–orbit coupling, which can change them.", "The remaining notes are on the crystal's structure and ground state.", "Nearly all the compounds of Ra from which the hull is built are copies of like elements' compounds, so a missing competing phase is likelier than usual.", "The gap of a halide in r²SCAN+rVV10 is typically 25 to 35% too narrow, by our tests.", "With spin–orbit coupling a gap in r²SCAN+rVV10 is usually too narrow, so it needn't be nearer the real one than the gap without."], "values": {"gap_slope_with_pressure_meV_per_GPa": -79.2, "gap_slope_with_log_volume_eV": 2.72, "least_direct_gap_slope_with_log_volume_eV": 2.72, "hydrostatic_bulk_modulus_GPa": 34.4}, "structure": {"origin_choice": 2, "cell": {"a": 4.811, "c": 7.912}, "sites": [["Ra", "2c", 0.25, 0.25, 0.1717], ["I", "2c", 0.25, 0.25, 0.6535], ["F", "2a", 0.75, 0.25, 0]], "relaxed_in": "r²SCAN+rVV10", "starting_structure": "a calculated one, made by putting other elements into a structure from the Materials Project or the Crystallography Open Database, with its cell estimated from like compounds, by learned potentials and a fit to DFT's volumes"}, "ground_state": {"method": "r²SCAN+rVV10", "program": "dft", "energy_above_hull_meV_per_atom": 0, "band_gap_eV": 4.61, "band_gap_with_spin_orbit_eV": 4.25, "magnetic_order": "none"}, "notes_on_the_results": {"notes": ["With 2% less and more volume (steps of 0.02 in ln V), and the shape and atoms relaxed, the pressure changes by +0.73 and −0.64 GPa, which is a bulk modulus of 34.4 GPa. Each 1% of volume changes a by 0.24% and c by 0.53%.", "The r²SCAN+rVV10 gap changes by −54 meV when squeezed and by +55 meV when stretched, so dE/d ln V is 2.72 eV and dE/dP is −79.2 meV per GPa.", "The gap stays direct, so the least direct gap has nearly the same slope."]}, "run_times": {"this_property": ["r²SCAN+rVV10 relaxation in a fixed cell, 7 runs (6 atoms, 192 k-points): from 38 s (1 step) to 92 s (4 steps) on 4 vCPUs (Intel Xeon), summing to 7.5 min.", "r²SCAN+rVV10 single point with band energies, 3 runs (6 atoms, 75 k-points, bands at 34 k-points): 18 to 24 s each on 4 vCPUs (Intel Xeon), summing to 62 s.", "Together these used 34 vCPU-minutes."]}}